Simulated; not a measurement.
{"formula": "SrNi2GeAs", "space_group": "I4mm", "property": "relaxed structure and formation energy", "method": {"name": "r²SCAN", "program": "dft", "known_error": "On compounds other than oxides and halides in our tests, it missed measured formation enthalpies by 0.06 eV per atom and volumes by 1.6% on average. Its competing phases and elements may have used any of our builds. Put on one zero, their energies agreed within 0.13 meV per atom in nine of ten, but about one magnetic run in fifty ended in another state."}, "notes": ["A learned potential took the relaxation's first steps, and DFT finished it. No distortion of lower symmetry was looked for, except any that an order of spins or orbitals brings, so the crystal may be unstable against one.", "The hull is built from a list of measured and predicted phases of these elements, in the same method. Most of those were relaxed by a learned potential and then loosely by DFT, which in a few left the potential's cell as it was.", "In our tests the cohesive energies of 22 transition metals missed by 0.4 eV per atom on average, and a compound carries its elements' errors in proportion.", "The states at the Fermi level are averaged over about 0.1 eV.", "Our list of phases has no other structure of this formula, so none was compared."], "values": {"formation_energy_eV_per_atom": -0.635, "energy_above_hull_meV_per_atom": 38, "cohesive_energy_eV_per_atom": 4.21, "band_gap_eV": 0.0, "states_at_fermi_level_per_eV_per_atom": 0.62, "unenhanced_sommerfeld_coefficient_mJ_per_K2_per_mol_of_atoms": 1.47, "density_g_per_cm3": 6.61, "volume_Å3_per_atom": 17.72, "magnetic_order": "none", "dimensions_of_bonding": 3, "is_polar": true, "nearest_neighbours_Å": {"Ni–Ge": 2.35, "Ni–As": 2.36, "Sr–As": 3.26}, "neighbours": {"Sr": "4 As at 3.26 Å and 4 Ge at 3.28 Å [1 more As at 3.73 Å]", "Ni": "2 Ge at 2.35 Å and 2 As at 2.36 Å [NiGe₂As₂ tetrahedron, angles 103 to 123°]", "Ge": "4 Ni at 2.35 Å, 1 As at 2.92 Å and 4 Sr at 3.28 Å [1 more Sr at 3.69 Å]", "As": "4 Ni at 2.36 Å, 1 Ge at 2.92 Å and 4 Sr at 3.26 Å"}, "shortest_distances_of_other_pairs_Å": {"Ni–Ni": 2.93, "Sr–Ni": 3.3}, "lowest_mixture_of_other_formulas": [{"formula": "SrAs", "space_group": "P-62m", "share_of_atoms": 0.4, "formation_energy_eV_per_atom": -1.291, "structure_is_from": "the Materials Project"}, {"formula": "Ni5Ge3", "space_group": "C2/c", "share_of_atoms": 0.4, "formation_energy_eV_per_atom": -0.27, "structure_is_from": "the Materials Project"}, {"formula": "Ni3Ge", "space_group": "Pm-3m", "share_of_atoms": 0.2, "formation_energy_eV_per_atom": -0.244, "structure_is_from": "the Materials Project"}], "energy_above_that_mixture_meV_per_atom": 38}, "structure": {"cell": {"a": 4.14, "c": 10.34}, "sites": [["Sr", "2a", 0, 0, 0], ["Ni", "4b", 0, 0.5, 0.2487], ["Ge", "2a", 0, 0, 0.3566], ["As", "2a", 0, 0, 0.6392]], "relaxed_in": "r²SCAN", "before_relaxation": {"source": "a calculated one from the Open Quantum Materials Database", "space_group": "I4mm", "cell": {"a": 4.182, "c": 10.276}, "sites": [["Sr", "2a", 0, 0, 0], ["Ni", "4b", 0, 0.5, 0.2497], ["Ge", "2a", 0, 0, 0.3611], ["As", "2a", 0, 0, 0.6381]]}}, "notes_on_the_results": {"notes": ["Through its 4 As, Sr shares edges with 4 Sr, and corners with 4 Sr (Sr–As–Sr 128°). That count leaves out Ni and Ge.", "The formation energy is relative to fcc Sr (ferromagnetic in r²SCAN, unlike the real metal; the moments lower that metal by about 8 meV per Sr atom), ferromagnetic fcc Ni, diamond Ge and black As (not its usual form).", "No lower state came from starting with parallel or opposed spins."]}, "run_times": {"relaxation_and_ground_state": ["The learned potential PET-OMat, first guess at the structure, which DFT may not use (5 atoms): 7 s on 4 vCPUs (AMD EPYC).", "r²SCAN single point, 12 runs: from 7 s (5 atoms, 392 k-points, light settings) to 21 s (10 atoms, 200 k-points, spin-polarised, light settings) on 4 vCPUs (AMD EPYC), summing to 2.9 min.", "r²SCAN relaxation, 2 runs (5 atoms, 6 steps): 20 s (512 k-points) and 31 s (972 k-points) on 4 vCPUs (AMD EPYC).", "r²SCAN single point with band energies (5 atoms, 512 k-points, bands at 210 k-points): 22 s on 4 vCPUs (AMD EPYC).", "Together these used 17 vCPU-minutes."]}}